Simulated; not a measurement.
{"film": "Mo", "face": "Mo(110)", "precursor": "MoO2(acac)2", "co_reactants": ["Zn(C2H5)2"], "abbreviations": {"Hacac": "acetylacetone (enol), C5H8O2", "acac": "acetylacetonate, C5H7O2"}, "about": "A calculated cycle of thermal atomic layer deposition (ALD), in growth on one face of the film itself, so it says nothing of nucleation on another material. Its values are calculated, and use a measurement only where they say so. The precursor and the process may never have been tried, and volatility wasn't calculated. * marks an adsorbed species, (g) a gas and (s) a solid. Formulas show which atoms are joined, and no multiple bonds.", "caveat": "In rev-vdW-DF2's tests of this slab with Cl, CO and an adatom, a finer k-mesh than the energies' moved an energy of adsorption by up to 0.03 eV (1.5%), a wider cell (where the site was the same) by 0.02 eV (0.8%), and more held layers by 0.02 eV (0.9%), where the percentages are of those energies' mean size.", "series": ["Thermal ALD from MoO2(acac)2 and Zn(C2H5)2, in which the film or its face changes"], "conditions": "MoO2(acac)2 at 10 Pa for 2 s, then Zn(C2H5)2 at 100 Pa for 10 s, each followed by 5 s in vacuum.", "method": {"slab": "The slab was cut from the crystal at rev-vdW-DF2's lattice (a = 3.149 Å), and is 6.7 Å thick, with its lowest 50% of atoms held.", "dft": "Plane-wave PAW DFT in our DFT code. Each adsorbed fragment and each step was calculated alone on a slab about 11 to 14 Å wide. Learned potentials proposed poses and paths, and rev-vdW-DF2 gave the structures and the adsorbates' harmonic vibrations. r²SCAN+rVV10, optB88-vdW and RPBE are single points on those. optB88-vdW is close kin to rev-vdW-DF2, so their agreement shows little. RPBE has no dispersion, and can leave a molecule unbound on those structures, which acts as a false barrier to its landing, so its kinetics means little for bulky precursors.", "network": "The steps were listed by rule: the loss of each ligand, the scissions of small fragments, chosen transfers of H and of ligands, and the ways to volatile products. A step outside that list may be faster. A metal complex or silane that any of our cycles doses is taken only in the pose in which it lands, even where a step makes it on the face. Some have a form that is lower by 0.2 to about 2 eV, so such a step can be far too slow. A larger ligand breaks down only by the one or two routes that a rough search with the learned potential PET-MAD found easiest, and takes H in one order. That choice matters: for one Ru precursor, adding other cycles' carbon fragments cut the growth 7 to 600 times, and the precursor's own deposition thousands of times. The co-reactant by itself runs on all this cycle's steps, which depend on the precursor's ligands, so its own deposit, and whether growth counts as self-limited, can differ greatly between cycles on one face.", "rates": "Harmonic transition-state theory, on the adsorbates' own modes less a saddle's lowest, with those under 50 cm⁻¹ raised to that, and ideal gases with their full entropy. There's no tunnelling, and equivalent paths count once. Diffusion and a molecule's landing in its adsorbed state are assumed to have no barrier. An atom joins or leaves a solid, with no barrier, as a bare adatom. On a flat face a lone one usually lies well above the solid, so the last ligand may leave more easily at a real step or island. A metal atom can also do so with one of the face's O, as at a kink, and in a further run with one halogen. Either can give etching, which may or may not be real. Where DFT's layers of a compound film's own elements, or of Al or Zn, gather into islands, atoms also pass straight between those and the solids, which can speed etching as well as growth, though a step's values are a lone adatom's. Other atoms first have to leave theirs.", "simulation": "Our own mean-field rate equations, with 15 sites a nm² and nothing fitted to measurements, ran from the clean face for up to 100 cycles. Residues can go on building up for thousands, so even a growth that isn't marked as still changing may later fall, or stop. By-products never return, one with a metal, Si or B but no C or H leaves no faster than its vapour pressure in that functional allows (where it isn't also a reactant, and the calculated solids and 100 Pa of O2 can make it up; RPBE's is often many powers of ten above the others', and can give false etching), and the face keeps its structure. In a cycle, residues stay on top and block the face, and a solid that their chemical potentials favour is only noted. The precursor was also run by itself, on the steps that all its cycles on this face share, and once more with its metal's carbides, nitrides, oxides and phosphides free to grow and one atomic layer of the film within reach. Any carbon of its own can also become graphite, with no barrier, in a third such run, and in no other. In those three its own O, and its N except on a nitride, are crowded as its other fragments are. No other solid has a surface of its own, so the model can miss the growth of an oxide that ends a real window. The cycles ended sooner only where they repeated exactly, or were very slow to integrate. Any others are marked as still changing if their deposit varied by over 5% plus 0.005 atoms a nm² in the last 30, unless they swing. A swing's mean can depend on the time steps. Bare foreign adatoms that are under 1e-20 a site name no solid, unless the face also holds islands of them, or bare carbon chains.", "crowding": "A fragment's binding weakens as in DFT's layers of it, or of one with the same two or more atoms other than H, and steeply beyond the densest, which a small cell can make too sharp for a large ligand. Any other, and NH3, is raised by the layer's spreading pressure times its van der Waals footprint, and if it's volatile by at most its binding. Any attraction in DFT's layers is left out, unless single atoms gather into islands. A gas with a calculated vapour pressure counts as volatile above 1e-4 Pa, a sharp switch that can itself start or stop the growth. Only this cycle's own layers lend their curves, so another cycle on this face may crowd the same fragment differently. A molecule that may lie on top of the layer takes almost no room, so one that evaporates slowly can pile up past a layer. A metal complex's saddle is raised as its reactants are, and any other by the mean of its two sides. There are no hydrogen bonds between unlike species, so NH3 and H2O are hindered too much. In 5678 of our rev-vdW-DF2 calculations of a fragment or a saddle in a layer of another, made after this rule was chosen, the mean rise was 0.52 eV, and 0.80 eV by this rule, whose mean error was 0.50 eV (77% of the rises' mean size). 40% of those layers were of O, CO, Cl or F, and 75% on pure metals. A full layer can jam, since a step's products need their whole size in it, which can give a false lack of growth. Growth can be very sensitive to those sizes: making one residue 7% smaller cut one cycle's a hundredfold, and giving fragments that differ only in H their own sizes, in place of one, moved some onsets by over 200 K, in several functionals alike. The model also assumes that H crowds only H, that bare metal atoms crowd only each other, that a co-reactant's own O, N, halogen, Si, B, Al or Zn species crowd only each other (but for O beside a halide or oxide precursor), and that all the rest crowd each other. In DFT's layers those groups do crowd each other. The assumption stands in for a real layer's defects and for reactions on top of it, so the groups' amounts can add up to more than a real face holds. One further run has a single group. Where a layer was calculated in two cells, and its lone fragment binds more strongly in the wider one than in the narrower, that gain is left out, as is any smaller repulsion."}, "checks_against_measurements": ["This model missed our pass mark against published processes (70% of each outcome right, and temperatures within 50 K, better than guessing their median and 75% in order). So did an earlier version, whose cases guided its changes. It ran at its own doses, on flat faces, and is fitted to no case, but wasn't built blind to any. Growth counted, self-limited or not, at any temperature that the paper tried, unless one foreign solid stayed favoured. The figures are rev-vdW-DF2's. Its new cases are too few for a pass. Of 6 processes that grew the metal, it grew it in 3, but all of those are just old cases with one more dose. In 6 that grew an oxide or a nitride, it grew no metal, but nothing else either. For 7 precursors, its temperatures of decomposition were a mean 219 K from the published ones (42% of the absolute temperature; +162 K with its sign), or 120 K (23%; +40 K) if their carbon can become graphite, against 85 K for guessing their median. Many of the published ones are only upper bounds, and one is disputed. On the old cases, which are no test of the changes, it grew the metal in 19 of the 24 that did (RPBE in 4, and rev-vdW-DF2 in 2 if every adsorbate crowds every other), and wrongly in 3 of the 11 that didn't. It was off by 78 K (16%; +58 K) in 18 lowest reported temperatures of growth, against 47 K for guessing, and by 267 K (50%; +255 K) in 8 of decomposition, or 126 K (24%; +37 K) with graphite, against 86 K. Temperatures outside 50 to 650 °C count as those ends, and without graphite 9 of the 15 precursors didn't decompose below 650 °C. Most of the processes that grew the metal burn the ligands of Ru, Rh or Ir, and none confirms the model's growth from a chloride, or of a silicide or an aluminide.", "Every one was too far uphill in every method, so the methods' spread doesn't show this error. VASP repeated three of them in all but RPBE, and was a further 0.05 to 0.36 eV uphill (2% to 13% of the error). In rev-vdW-DF2, 93 differences between them of over 0.3 eV (5.1 on average) were 15% off, and 95% had the right sign. So rev-vdW-DF2 missed our pass mark (0.5 eV and 15%). For 3 that burn two precursors' ligands, the mean absolute error was 5.53 eV (8.9% of the mean size) in rev-vdW-DF2, 4.46 (7.1%) in r²SCAN+rVV10, 5.67 (9.1%) in optB88-vdW and 4.88 (7.8%) in RPBE. So rev-vdW-DF2 missed our pass mark (the same).", "Against 15 barriers of small molecules on Ru, Rh, Ir and NiAl, derived from measurements (three are those of functionals that match molecular beams, one of them RPBE), the mean absolute error was 0.41 eV (46% of the mean size) in rev-vdW-DF2, 0.50 (55%) in r²SCAN+rVV10, 0.35 (39%) in optB88-vdW and 0.16 (18%) in RPBE. On average rev-vdW-DF2 put the 7 from the gas 0.56 eV (77%) too low, the 5 splittings on the surface 0.29 eV (31%) too low and the 3 recombinations 0.28 eV (22%) too high. In rev-vdW-DF2, 29 differences between them of over 0.2 eV (0.87 on average) were 58% off, and 86% had the right sign. So rev-vdW-DF2 missed our pass mark (0.2 eV and 25%, with differences under 50% off and 85% right in sign). RPBE met it. Trends between faces are barely tested. No measured case had a halogen, a precursor or a large ligand, or was on Mo or a silicide.", "Against 9 binding energies of H, O and small molecules on Ru, Rh and Ir, derived from measurements, the mean absolute error was 0.33 eV (29% of the mean size) in rev-vdW-DF2, 0.49 (43%) in r²SCAN+rVV10, 0.33 (29%) in optB88-vdW and 0.29 (25%) in RPBE. In rev-vdW-DF2, all of them were too strong. RPBE's error is mostly that of NH₃ and two alkanes, which it binds too weakly or not at all. In rev-vdW-DF2, 7 differences between them of over 0.2 eV (0.61 on average) were 25% off, and 100% had the right sign. So rev-vdW-DF2 missed our pass mark (0.2 eV and 25%, with differences under 50% off and 85% right in sign). Trends between faces are barely tested. No measured case had a halogen, a precursor or a large ligand, or was on Mo or a compound."], "this_network": {"fragments": 103, "steps": {"with a saddle": 179, "with no saddle on their lowest proposed path": 3, "with an estimated top": 9, "dropped, since a fragment of theirs falls apart by itself": 1}, "layers": 13}, "how_steps_are_given": "Each functional's list is the reaction energy and the barrier (electronic, in eV), and log10 of the rate constant per second at 200, 300 and 400 °C. All are for the bare face, and count from reactants that lie apart, so crowding changes them. A rate is the constant times each reactant's coverage, and a landing's is for one site at its dose's pressure. The bonds and the prefactor are rev-vdW-DF2's, and the prefactor goes with the electronic barrier at 300 °C. The lists of fastest steps rank only scissions, chosen transfers and desorption, and not additions or most other reverse steps, which may be faster.", "cycle": {"simulation": "rev-vdW-DF2's at 400 °C", "outcome": "no growth of Mo, with solid C favoured", "route": "A closed route for one unit of film, which doesn't run at any useful rate. It's pieced together from the commonest steps in any of that simulation's cycles, with a preference for taking up a co-reactant and for ordinary by-products.", "net": {"reaction": "MoO2(acac)2(g) + Zn(C2H5)2(g) → Mo(s) + Zn(g) + CHCCCH(g) + 2 C2H4(g) + 6 CO(g) + 7 H2(g)", "electronic energy, and free energy at 200, 300 and 400 °C with each gas at 1 bar, in eV": {"rev-vdW-DF2": [17.16, 5.09, 3.0, 0.9], "r²SCAN+rVV10": [19.07, 7.01, 4.91, 2.81], "optB88-vdW": [16.85, 4.78, 2.69], "RPBE": [14.87, 2.81, 0.71, -1.39]}, "by_other_methods": {"about": "Enthalpy at 298 K, partly from measurement. The gases and the solid's free atoms are in each method, in Gaussians, with rev-vdW-DF2's vibrations. The atoms condense by their elements' measured enthalpies of sublimation (CRC Handbook, 2000), and a compound forms from its elements in rev-vdW-DF2. It has no spin–orbit coupling, whose lowering of a heavy atom would put deposition further downhill. No rate or simulation uses it. Against the tabulated enthalpies of 12 reductions of gaseous halides and oxides by H₂, the mean absolute error was 0.46 eV (20% of the mean size) in ωB97M-V, 0.55 (23%) in ωB97M(2) and 0.35 (15%) in CCSD(T). So ωB97M-V missed our pass mark (0.5 eV and 15%). On the 26 reactions by which the slabs' methods were checked, the mean absolute error was 0.72 eV (21% of the mean size) in ωB97M-V, 0.85 (25%) in ωB97M(2) and 0.32 (9.4%) in CCSD(T). On the 3 that burn ligands, the mean absolute error was 1.68 eV (2.7% of the mean size) in ωB97M-V, 1.68 (2.7%) in ωB97M(2) and 0.32 (2.1%) in CCSD(T) (on the 1 that gave a value). No scored case had Rh or Ir.", "enthalpy_at_25_°C_eV": {"CCSD(T)": 12.52, "ωB97M-V": 12.53, "ωB97M(2)": 13.3}}}, "doses": [{"dose": "MoO2(acac)2", "sum": "MoO2(acac)2(g) → Mo(s) + 7 H2(g) + 5 C2* + 6 O*", "steps": [{"step": "MoO2(acac)2(g) → MoO2(acac)2*", "rev-vdW-DF2": [-6.0, 0.0, 3.7, 3.6, 3.6], "r²SCAN+rVV10": [-6.67, 0.0, 3.7, 3.6, 3.6], "optB88-vdW": [-5.95, 0.0, 3.7, 3.6, 3.6], "RPBE": [-2.74, 0.0, 3.7, 3.6, 3.6]}, {"step": "MoO2(acac)2* → MoO2(acac)* + acac*", "rev-vdW-DF2": [0.04, 12.0, 12.1, 12.2], "r²SCAN+rVV10": [-1.7, 0.09, 11.5, 11.7, 11.8], "optB88-vdW": [-1.32, 0.04, 12.1, 12.2, 12.3], "RPBE": [-0.49, 0.23, 10.1, 10.5, 10.8], "bonds_at_the_saddle": "Mo–O 2.63 Å", "log10_prefactor": 12.5}, {"step": "MoO2(acac)* → MoO(acac)* + O*", "rev-vdW-DF2": [-0.91, 0.22, 10.4, 10.9, 11.3], "r²SCAN+rVV10": [-0.95, 0.3, 9.6, 10.2, 10.7], "optB88-vdW": [-1.0, 0.12, 11.5, 11.8, 12.0], "RPBE": [-1.32, 0.0, 13.0, 13.1, 13.1], "bonds_at_the_saddle": "Mo–O 2.63 Å", "log10_prefactor": 12.9}, {"step": "MoO(acac)* → Mo(acac)* + O*", "rev-vdW-DF2": [0.27, 0.96, 3.1, 4.9, 6.1], "r²SCAN+rVV10": [0.31, 1.03, 2.5, 4.3, 5.7], "optB88-vdW": [0.24, 0.93, 3.5, 5.2, 6.4], "RPBE": [0.15, 0.88, 4.0, 5.6, 6.7], "bonds_at_the_saddle": "Mo–O 2.99 Å", "log10_prefactor": 13.4}, {"step": "Mo(acac)* → Mo(CH3C(O)CC(CH3)O)* + H*", "rev-vdW-DF2": [-0.36, 0.57, 8.2, 9.1, 9.8], "r²SCAN+rVV10": [-0.4, 0.6, 8.0, 8.9, 9.6], "optB88-vdW": [-0.37, 8.0, 8.9, 9.6], "RPBE": [-0.41, 0.54, 8.5, 9.4, 10.0], "bonds_at_the_saddle": "C–H 1.59 Å", "log10_prefactor": 14.2}, {"step": "Mo(CH3C(O)CC(CH3)O)* → Mo* + CH3C(O)CC(CH3)O*", "rev-vdW-DF2": [-0.32, 0.53, 7.0, 8.0, 8.6], "r²SCAN+rVV10": [-0.32, 0.54, 6.9, 7.9, 8.6], "optB88-vdW": [-0.3, 0.52, 7.1, 8.1, 8.7], "RPBE": [-0.23, 0.62, 6.1, 7.2, 8.0], "bonds_at_the_saddle": "Mo–O 2.61 Å", "log10_prefactor": 12.6}, {"step": "acac* → CH3C(O)CC(CH3)O* + H*", "rev-vdW-DF2": [-0.52, 0.48, 9.3, 10.0, 10.5], "r²SCAN+rVV10": [-0.54, 0.42, 10.0, 10.6, 11.0], "optB88-vdW": [-0.47, 0.6, 8.1, 9.0, 9.6], "RPBE": [-0.58, 0.58, 8.3, 9.2, 9.8], "bonds_at_the_saddle": "C–H 1.56 Å", "log10_prefactor": 14.3}, {"step": "CH3C(O)CC(CH3)O* → CH3CCC(CH3)O* + O*", "times": "2", "rev-vdW-DF2": [-1.7, 0.3, 9.8, 10.3, 10.7], "r²SCAN+rVV10": [-1.89, 0.22, 10.7, 11.1, 11.3], "optB88-vdW": [0.32, 9.7, 10.2, 10.6], "RPBE": [-1.64, 0.47, 8.0, 8.9, 9.4], "bonds_at_the_saddle": "C–O 1.88 Å", "log10_prefactor": 13.0}, {"step": "CH3CCC(CH3)O* → CH3CCCCH3* + O*", "times": "2", "rev-vdW-DF2": [-1.42, 0.23, 10.9, 11.2, 11.5], "r²SCAN+rVV10": [-1.5, 0.27, 10.5, 11.0, 11.3], "optB88-vdW": [-1.4, 0.22, 11.0, 11.3, 11.6], "RPBE": [-1.36, 0.24, 10.8, 11.2, 11.5], "bonds_at_the_saddle": "C–O 1.80 Å", "log10_prefactor": 13.3}, {"step": "CH3CCCCH3* → CH3CCCCH2* + H*", "times": "2", "rev-vdW-DF2": [-0.1, 0.6, 7.8, 8.7, 9.3], "r²SCAN+rVV10": [-0.15, 0.62, 7.5, 8.5, 9.1], "optB88-vdW": [-0.08, 0.67, 7.0, 8.0, 8.8], "RPBE": [-0.01, 0.68, 6.9, 8.0, 8.7], "bonds_at_the_saddle": "C–H 1.60 Å", "log10_prefactor": 13.9}, {"step": "CH3CCCCH2* → CH3CCCCH* + H*", "times": "2", "rev-vdW-DF2": [-0.72, 0.41, 9.8, 10.4, 10.7], "r²SCAN+rVV10": [-0.86, 0.34, 10.6, 11.0, 11.2], "optB88-vdW": [-0.63, 0.53, 8.5, 9.3, 9.8], "RPBE": [-0.56, 0.56, 8.2, 9.0, 9.6], "bonds_at_the_saddle": "C–H 1.46 Å", "log10_prefactor": 13.9}, {"step": "CH3CCCCH* → CH2CCCCH* + H*", "times": "2", "rev-vdW-DF2": [0.05, 0.62, 7.6, 8.5, 9.2], "r²SCAN+rVV10": [0.02, 0.64, 7.3, 8.3, 9.0], "optB88-vdW": [0.07, 0.69, 6.9, 7.9, 8.7], "RPBE": [0.15, 0.73, 6.5, 7.6, 8.4], "bonds_at_the_saddle": "C–H 1.58 Å", "log10_prefactor": 14.0}, {"step": "CH2CCCCH* → CHCCCCH* + H*", "times": "2", "rev-vdW-DF2": [-0.5, 0.52, 8.6, 9.3, 9.8], "r²SCAN+rVV10": [-0.64, 0.45, 9.3, 9.9, 10.3], "optB88-vdW": [-0.39, 0.67, 7.0, 8.0, 8.7], "RPBE": [-0.34, 0.69, 6.8, 7.8, 8.5], "bonds_at_the_saddle": "C–H 1.46 Å", "log10_prefactor": 13.8}, {"step": "CHCCCCH* → CHCCC* + CH*", "times": "2", "rev-vdW-DF2": [-0.7, 0.53, 8.0, 9.0, 9.6], "r²SCAN+rVV10": [-0.81, 0.53, 8.1, 9.0, 9.7], "optB88-vdW": [-0.76, 0.51, 8.2, 9.1, 9.7], "RPBE": [-0.75, 0.52, 8.1, 9.0, 9.7], "bonds_at_the_saddle": "C–C 1.97 Å", "log10_prefactor": 13.6}, {"step": "CHCCC* → CHC* + C2*", "times": "2", "rev-vdW-DF2": [-0.93, 0.56, 7.3, 8.3, 9.0], "r²SCAN+rVV10": [-1.02, 0.61, 6.8, 7.9, 8.7], "optB88-vdW": [-0.99, 0.56, 7.4, 8.4, 9.1], "RPBE": [-0.98, 0.57, 7.2, 8.2, 9.0], "bonds_at_the_saddle": "C–C 1.91 Å", "log10_prefactor": 13.3}, {"step": "CHC* → C2* + H*", "times": "2", "rev-vdW-DF2": [-0.15, 1.0, 3.8, 5.5, 6.6], "r²SCAN+rVV10": [-0.21, 1.02, 3.6, 5.3, 6.5], "optB88-vdW": [-0.14, 1.05, 3.3, 5.1, 6.3], "RPBE": [-0.1, 1.05, 3.3, 5.0, 6.3], "bonds_at_the_saddle": "C–H 1.39 Å", "log10_prefactor": 14.3}, {"step": "CH* → C* + H*", "times": "2", "rev-vdW-DF2": [-0.01, 1.11, 2.3, 4.2, 5.5], "r²SCAN+rVV10": [-0.03, 1.18, 1.5, 3.5, 4.9], "optB88-vdW": [0.04, 1.17, 1.6, 3.6, 5.0], "RPBE": [0.16, 1.24, 0.9, 3.0, 4.5], "bonds_at_the_saddle": "C–H 1.53 Å", "log10_prefactor": 13.9}, {"step": "2 C* → C2*", "rev-vdW-DF2": [-0.13, 1.65, -4.3, -1.3, 0.9], "r²SCAN+rVV10": [-0.1, 1.72, -5.0, -1.9, 0.4], "optB88-vdW": [-0.21, -3.5, -0.6, 1.4], "RPBE": [-0.35, 1.39, -1.5, 1.1, 2.8], "bonds_at_the_saddle": "C–C 2.06 Å", "log10_prefactor": 13.2}, {"step": "2 H* → H2*, with no saddle by assumption", "times": "7", "note": "Many starts of H2* fell apart as they relaxed on the learned potential PET-MAD, so the simulation lets it split and rejoin with no saddle, beside any path that has one. DFT didn't test that.", "reaction_energy_eV": {"rev-vdW-DF2": 1.01, "r²SCAN+rVV10": 1.13, "optB88-vdW": 0.99, "RPBE": 0.95}}, {"step": "H2* → H2(g)", "times": "7", "rev-vdW-DF2": [0.4, 0.4, 10.5, 11.1, 11.6], "r²SCAN+rVV10": [0.49, 0.49, 9.5, 10.3, 10.9], "optB88-vdW": [0.35, 0.35, 11.0, 11.6, 11.9], "RPBE": [0.21, 0.21, 12.6, 12.8, 13.0], "log10_prefactor": 14.7}, {"step": "Mo* → Mo(s)", "reaction_energy_eV": {"rev-vdW-DF2": -1.12, "r²SCAN+rVV10": -1.18, "optB88-vdW": -1.03, "RPBE": -0.99}}]}, {"dose": "Zn(C2H5)2", "sum": "Zn(C2H5)2(g) + 5 C2* + 6 O* → Zn(g) + CHCCCH(g) + 2 C2H4(g) + 6 CO(g)", "steps": [{"step": "Zn(C2H5)2(g) → Zn(C2H5)2*", "rev-vdW-DF2": [-1.69, 0.0, 4.9, 4.8, 4.8], "r²SCAN+rVV10": [-2.01, 0.0, 4.9, 4.8, 4.8], "optB88-vdW": [-1.71, 0.0, 4.9, 4.8, 4.8], "RPBE": [-0.44, 0.0, 4.9, 4.8, 4.5]}, {"step": "Zn(C2H5)2* → Zn(C2H5)* + C2H5*", "rev-vdW-DF2": [-0.85, 0.04, 12.4, 12.4, 12.4], "r²SCAN+rVV10": [-0.85, 0.09, 11.8, 12.0, 12.1], "optB88-vdW": [-0.76, 0.01, 12.6, 12.6, 12.6], "RPBE": [-0.85, 0.0, 13.0, 13.1, 13.1], "bonds_at_the_saddle": "Zn–C 2.63 Å", "log10_prefactor": 12.7}, {"step": "Zn(C2H5)* → Zn* + C2H5*", "rev-vdW-DF2": [-0.79, 0.2, 10.1, 10.4, 10.6], "r²SCAN+rVV10": [-0.82, 0.13, 10.8, 11.0, 11.1], "optB88-vdW": [-0.66, 0.25, 9.6, 9.9, 10.2], "RPBE": [-0.22, 0.66, 5.2, 6.3, 7.1], "bonds_at_the_saddle": "Zn–C 2.28 Å", "log10_prefactor": 12.1}, {"step": "C2H5* → C2H4* + H*", "times": "2", "rev-vdW-DF2": [-0.55, 0.3, 10.9, 11.3, 11.5], "r²SCAN+rVV10": [-0.61, 0.33, 10.5, 11.0, 11.3], "optB88-vdW": [-0.51, 0.34, 10.5, 10.9, 11.3], "RPBE": [-0.42, 0.35, 10.3, 10.8, 11.1], "bonds_at_the_saddle": "C–H 1.54 Å", "log10_prefactor": 13.9}, {"step": "C2H4* → C2H4(g)", "times": "2", "rev-vdW-DF2": [1.79, 1.79, -2.3, 1.1, 3.4], "r²SCAN+rVV10": [2.04, 2.04, -4.9, -1.0, 1.6], "optB88-vdW": [1.66, 1.66, -0.9, 2.2, 4.4], "RPBE": [0.95, 0.95, 6.7, 8.5, 9.7], "log10_prefactor": 16.9}, {"step": "C2* + H* → CHC*", "rev-vdW-DF2": [0.15, 1.15, 1.3, 3.4, 4.9], "r²SCAN+rVV10": [0.21, 1.24, 0.4, 2.6, 4.2], "optB88-vdW": [0.14, 1.19, 0.9, 3.0, 4.6], "RPBE": [0.1, 1.15, 1.3, 3.4, 4.9], "bonds_at_the_saddle": "C–H 1.39 Å", "log10_prefactor": 13.5}, {"step": "CHC* + C2* → CHCCC*", "rev-vdW-DF2": [0.93, 1.49, -2.6, 0.1, 2.1], "r²SCAN+rVV10": [1.02, 1.63, -4.0, -1.0, 1.1], "optB88-vdW": [0.99, 1.54, -3.1, -0.3, 1.7], "RPBE": [0.98, 1.55, -3.2, -0.3, 1.7], "bonds_at_the_saddle": "C–C 1.91 Å", "log10_prefactor": 13.3}, {"step": "CHCCC* + H* → CHCCCH*", "rev-vdW-DF2": [0.17, 1.07, 2.1, 4.0, 5.4], "r²SCAN+rVV10": [0.25, 1.15, 1.3, 3.4, 4.8], "optB88-vdW": [0.17, 1.12, 1.6, 3.6, 5.1], "RPBE": [0.14, 1.07, 2.0, 4.0, 5.4], "bonds_at_the_saddle": "C–H 1.47 Å", "log10_prefactor": 13.5}, {"step": "CHCCCH* → CHCCCH(g)", "rev-vdW-DF2": [5.81, 5.81, -43.5, -32.7, -25.1], "r²SCAN+rVV10": [6.32, 6.32, -49.0, -37.2, -29.0], "optB88-vdW": [5.48, 5.48, -40.1, -29.9, -22.7], "RPBE": [4.56, 4.56, -30.2, -21.7, -15.8], "log10_prefactor": 18.3}, {"step": "C2* → 2 C*", "times": "3", "rev-vdW-DF2": [0.13, 1.78, -5.2, -2.0, 0.3], "r²SCAN+rVV10": [0.1, 1.82, -5.6, -2.3, 0.1], "optB88-vdW": [0.21, 1.78, -5.1, -1.9, 0.4], "RPBE": [0.35, 1.74, -4.7, -1.5, 0.7], "bonds_at_the_saddle": "C–C 2.06 Å", "log10_prefactor": 13.7}, {"step": "C* + O* → CO*", "times": "6", "rev-vdW-DF2": [1.73, 2.56, -13.8, -9.0, -5.7], "r²SCAN+rVV10": [1.88, 2.79, -16.1, -11.0, -7.4], "optB88-vdW": [1.71, 2.54, -13.5, -8.8, -5.5], "RPBE": [1.4, 2.42, -12.3, -7.8, -4.7], "bonds_at_the_saddle": "C–O 1.88 Å", "log10_prefactor": 13.5}, {"step": "CO* → CO(g)", "times": "6", "rev-vdW-DF2": [1.97, 1.97, -4.7, -1.1, 1.4], "r²SCAN+rVV10": [2.17, 2.17, -6.7, -2.8, -0.1], "optB88-vdW": [1.91, 1.91, -4.0, -0.5, 1.8], "RPBE": [1.45, 1.45, 0.9, 3.5, 5.3], "log10_prefactor": 16.2}, {"step": "Zn* → Zn(g)", "rev-vdW-DF2": [1.49, 1.49, -1.7, 1.0, 2.9], "r²SCAN+rVV10": [1.9, 1.9, -6.1, -2.6, -0.2], "optB88-vdW": [1.45, 1.45, -1.3, 1.3, 3.1], "RPBE": [1.11, 1.11, 2.3, 4.3, 5.7], "log10_prefactor": 14.1}]}]}, "competing_reactions": {"fastest_steps_of_each_reactant_and_ligand": {"MoO2(acac)2*": [{"step": "MoO2(acac)2* → MoO2(acac)* + acac*", "values": "as above"}, {"step": "MoO2(acac)2* → MoO(acac)2* + O*", "rev-vdW-DF2": [10.6, 10.9, 11.2], "r²SCAN+rVV10": [-1.76, 0.24, 10.1, 10.5, 10.8], "optB88-vdW": [-1.47, 0.2, 10.5, 10.8, 11.1], "RPBE": [-0.64, 0.46, 7.7, 8.5, 9.1], "bonds_at_the_saddle": "Mo–O 2.32 Å", "log10_prefactor": 12.6}, {"step": "MoO2(acac)2* → MoO2(CH3C(O)CC(CH3)O)(acac)* + H*", "rev-vdW-DF2": [7.8, 8.7, 9.3], "r²SCAN+rVV10": [-1.36, 0.68, 6.9, 7.9, 8.6], "optB88-vdW": [-0.97, 0.68, 6.9, 7.9, 8.7], "RPBE": [0.07, 0.7, 6.6, 7.7, 8.5], "bonds_at_the_saddle": "C–H 1.57 Å", "log10_prefactor": 13.9}, {"step": "MoO2(acac)2* → MoO2(acac)2(g)", "rev-vdW-DF2": [6.0, 6.0, -42.7, -31.5, -23.7], "r²SCAN+rVV10": [6.67, 6.67, -49.8, -37.4, -28.7], "optB88-vdW": [5.95, 5.95, -42.2, -31.1, -23.3], "RPBE": [2.74, 2.74, -8.0, -2.9, 0.7], "log10_prefactor": 21.3}], "Zn(C2H5)2*": [{"step": "Zn(C2H5)2* → Zn(C2H5)* + C2H5*", "values": "as above"}, {"step": "Zn(C2H5)2* → Zn(C2H5)2(g)", "rev-vdW-DF2": [1.69, 1.69, -1.0, 2.0, 4.2], "r²SCAN+rVV10": [2.01, 2.01, -4.5, -0.8, 1.7], "optB88-vdW": [1.71, 1.71, -1.2, 1.9, 4.0], "RPBE": [0.44, 0.44, 12.2, 13.0, 13.1], "log10_prefactor": 16.9}], "acac*": [{"step": "acac* → CH3CCHC(CH3)O* + O*", "rev-vdW-DF2": [-1.75, 0.35, 10.2, 10.7, 11.1], "r²SCAN+rVV10": [-1.87, 0.32, 10.5, 11.0, 11.3], "optB88-vdW": [-1.69, 0.42, 9.4, 10.1, 10.6], "RPBE": [0.46, 9.0, 9.7, 10.2], "bonds_at_the_saddle": "C–O 1.85 Å", "log10_prefactor": 13.8}, {"step": "acac* → CH3C(O)CC(CH3)O* + H*", "values": "as above"}, {"step": "acac* → CH3C(CH)O* + CH3CO*", "rev-vdW-DF2": [-0.4, 0.47, 8.3, 9.2, 9.8], "r²SCAN+rVV10": [-0.48, 0.45, 8.5, 9.3, 9.8], "optB88-vdW": [-0.31, 0.49, 8.1, 9.0, 9.6], "RPBE": [-0.47, 0.41, 8.9, 9.7, 10.2], "bonds_at_the_saddle": "C–C 1.96 Å", "log10_prefactor": 13.3}], "C2H5*": [{"step": "C2H5* → C2H4* + H*", "values": "as above"}, {"step": "C2H5* → CH3CH* + H*", "rev-vdW-DF2": [-0.35, 8.4, 9.3, 9.9], "r²SCAN+rVV10": [-0.38, 0.63, 7.9, 8.9, 9.6], "optB88-vdW": [-0.32, 0.63, 8.0, 8.9, 9.6], "RPBE": [-0.28, 0.63, 8.0, 9.0, 9.6], "bonds_at_the_saddle": "C–H 1.62 Å", "log10_prefactor": 14.5}, {"step": "C2H5* → CH2* + CH3*", "rev-vdW-DF2": [-0.38, 1.25, 1.6, 3.8, 5.4], "r²SCAN+rVV10": [-0.49, 1.35, 0.5, 2.9, 4.6], "optB88-vdW": [-0.35, 1.22, 1.9, 4.1, 5.6], "RPBE": [-0.28, 1.26, 1.4, 3.7, 5.3], "bonds_at_the_saddle": "C–C 2.16 Å", "log10_prefactor": 14.8}]}, "the_precursor_alone": {"about": "One dose and purge of the precursor on the clean face at 400 °C, in rev-vdW-DF2's simulation.", "gases_given_off_less_taken_up_per_nm2": {"H2(g)": 6.5, "MoO2(acac)2(g)": -0.93, "CO(g)": 0.32}, "left_on_each_nm2": {"O*": 5.2, "C2*": 4.1, "C*": 0.69}, "one_of_its_routes": "MoO2(acac)2(g) → Mo(s) + 7 H2(g) + 5 C2* + 6 O*", "steps": [{"step": "MoO2(acac)2(g) → MoO2(acac)2*", "values": "as above"}, {"step": "MoO2(acac)2* → MoO2(acac)* + acac*", "values": "as above"}, {"step": "MoO2(acac)* → MoO(acac)* + O*", "values": "as above"}, {"step": "MoO(acac)* → MoO* + acac*", "rev-vdW-DF2": [0.57, 0.98, 2.5, 4.3, 5.6], "r²SCAN+rVV10": [0.58, 1.04, 1.8, 3.7, 5.1], "optB88-vdW": [0.51, 0.91, 3.1, 4.8, 6.0], "RPBE": [0.62, 1.09, 1.2, 3.3, 4.7], "bonds_at_the_saddle": "Mo–O 2.86 Å", "log10_prefactor": 12.9}, {"step": "acac* → CH3C(O)CC(CH3)O* + H*", "times": "2", "values": "as above"}, {"step": "CH3C(O)CC(CH3)O* → CH3CCC(CH3)O* + O*", "times": "2", "values": "as above"}, {"step": "CH3CCC(CH3)O* → CH3CCCCH3* + O*", "times": "2", "values": "as above"}, {"step": "CH3CCCCH3* → CH3CCCCH2* + H*", "times": "2", "values": "as above"}, {"step": "CH3CCCCH2* → CH3CCCCH* + H*", "times": "2", "values": "as above"}, {"step": "CH3CCCCH* → CH2CCCCH* + H*", "times": "2", "values": "as above"}, {"step": "CH2CCCCH* → CHCCCCH* + H*", "times": "2", "values": "as above"}, {"step": "CHCCCCH* → CHCCC* + CH*", "times": "2", "values": "as above"}, {"step": "CHCCC* → CHC* + C2*", "times": "2", "values": "as above"}, {"step": "CHC* → C2* + H*", "times": "2", "values": "as above"}, {"step": "MoO* → Mo(s) + O*, as at a kink, with no saddle by assumption", "reaction_energy_eV": {"rev-vdW-DF2": -1.58, "r²SCAN+rVV10": -1.63, "optB88-vdW": -1.51, "RPBE": -1.52}}, {"step": "CH* → C* + H*", "times": "2", "values": "as above"}, {"step": "2 C* → C2*", "values": "as above"}, {"step": "2 H* → H2*, with no saddle by assumption", "times": "7", "values": "as above"}, {"step": "H2* → H2(g)", "times": "7", "values": "as above"}]}, "by_thermodynamics": {"about": "Each reactant's most favourable overall reaction by itself or with the film, whatever its rate, among the calculated solids and this network's gases, by rev-vdW-DF2's free energy at 300 °C.", "MoO2(acac)2": {"reaction": "22 Mo(s) + MoO2(acac)2(g) → 10 Mo2C(s) + 3 MoO2(s) + 7 H2(g)", "electronic energy, and free energy at 200, 300 and 400 °C with each gas at 1 bar, in eV": {"rev-vdW-DF2": [-9.83, -14.19, -14.71, -15.26], "r²SCAN+rVV10": [-9.15, -13.51, -14.02, -14.58], "optB88-vdW": [-9.86, -14.22, -14.74, -15.29], "RPBE": [-4.79, -9.15, -9.66, -10.22]}, "agreement": "The functionals agree on the sign at 300 °C, where they differ by up to 5.08 eV, or 38% of its mean size."}, "Zn(C2H5)2": {"reaction": "8 Mo(s) + Zn(C2H5)2(g) → 4 Mo2C(s) + Zn(s) + 5 H2(g)", "electronic energy, and free energy at 200, 300 and 400 °C with each gas at 1 bar, in eV": {"rev-vdW-DF2": [-1.86, -4.88, -5.28, -5.71], "r²SCAN+rVV10": [-1.35, -4.37, -4.78, -5.2], "optB88-vdW": [-1.65, -4.67, -5.07, -5.5], "RPBE": [-0.22, -3.24, -3.64, -4.07]}, "agreement": "The functionals agree on the sign at 300 °C, where they differ by up to 1.64 eV, or 35% of its mean size."}}, "decomposition_in_the_gas": {"method": "Single points in Gaussian bases in our DFT code, on PBE0-D3(BJ) structures, for the single steps that a search with the learned potential OrbMol-v2 found likeliest. Saddles have transition-state theory's rates, and bonds that break without one a ceiling, from rejoining at every collision. The rates are for 10 Pa of the vapour in 100 Pa of N2, and are forward ones alone, so less is lost where the products rejoin. Surfaces, chains and routes of several steps aren't counted, and can be far faster. Against 5 measured rates of silanes' and aluminium alkyls' eliminations at high pressure, the rates were off by a mean factor of 18.1 in ωB97M-V, 19.8 in PBE0-D3(BJ) and 86.0 in r²SCAN-D4. As free-energy barriers, in ωB97M-V, 8 differences between them of over 0.2 eV (0.68 on average) were 29% off, and 100% had the right sign. So ωB97M-V missed our pass mark (tenfold, with differences under 50% off and 85% right in sign). No transition metal's rate was checked, nor the slowing at low pressure. These rates aren't in the simulation.", "MoO2(acac)2": {"fastest_at_400_°C": "MoO2(acac)2 → MoO2(CH3C(O)CHC(CH2)O) + Hacac", "log10 of the calculated channels' forward rate per second at 200, 300 and 400 °C": {"ωB97M-V": [-7.6, -4.1, -1.4], "PBE0-D3(BJ)": [-6.2, -2.9, -0.6], "r²SCAN-D4": [-5.9, -2.7, -0.4], "ωB97M(2)": [-8.1, -4.5, -2.0], "CCSD(T)": [-8.0, -4.4, -1.9]}}, "Zn(C2H5)2": {"fastest_at_400_°C": "Zn(C2H5)2 → Zn(C2H5) + C2H5", "doubts": ["The total lacks Zn(C2H5)2 → Zn(CH3CH) + C2H6, which has no rate but may be faster."], "log10 of a ceiling on the calculated channels' forward rate per second at 200, 300 and 400 °C": {"ωB97M-V": [-8.5, -4.7, -1.7], "PBE0-D3(BJ)": [-8.0, -4.0, -0.7], "r²SCAN-D4": [-6.4, -2.9, 0.0], "ωB97M(2)": [-8.7, -5.0, -2.1], "CCSD(T)": [-8.4, -4.7, -2.1]}}}}, "simulated_growth": {"about": "Simulated every 25 °C. Growth is the metal's atoms a nm² in the last cycle, and counts from 0.15. It's unlimited, as in chemical vapour deposition, if it's over 30 or if a dose of the precursor by itself still deposits over a quarter as much after 200 to 1,900 s of it, on the shared steps, which lack any traps or routes that this cycle's add. That deposit may then still be changing, by tenfold or more. What one reactant deposits otherwise is named at about that share, and etching is a net loss of the metal. Such rates assume an endless supply of gas. Self-limited growth needn't be saturated, since the cycle may clear the residues that stop a reactant by itself. A window is where growth is self-limited, the metal's share of the deposit is within 9 at.% of the film's, the precursor doesn't go on depositing with its residues, and no foreign solid is named. One is named only if it's favoured at the end of every dose (in unlimited growth, of the precursor's), among the elements and the incomplete set of compounds, nearly all binary, that were calculated. The face also has to hold over one atom a nm² of each of its foreign elements, even if only in whole ligands, so a solid may be favoured within a window too. Of several, the one that gains most for each of its atoms is named, though another may be more stable. Where the cycles swing, and no solid passes that test in all of them, one that passes it in over half of them is named. All four functionals put every checked deposition from a halide, a carbonyl or RuO4 too far uphill, by about half of its enthalpy's mean size, so a lack of growth, or etching, may be false even where they agree.", "doubt": "The precursor's carbon has no sink in the model's main runs, so any that stays shuts the face, and limits the growth by assumption. A lack of deposition by the precursor alone, or a window's upper end, is therefore no sign that it's stable. In the other limit, if its carbon can also become graphite with no barrier, which may be too easy, the precursor alone first goes on depositing at 625 °C in rev-vdW-DF2. Only bare C atoms and chains become graphite, so any other fragments can jam the face, and delay that by over 100 K. In optB88-vdW the equations couldn't be integrated at some temperatures up to 400 °C, which count as giving no growth. Zn leaves as fast as its vapour pressure in the model allows at 75 to 100 °C in rev-vdW-DF2; 200 to 225 °C in r²SCAN+rVV10; 50 to 75 °C in optB88-vdW. That rate is an upper bound, and the pressure can be several powers of ten off, so any etching, onset or end of growth there is unsure.", "rev-vdW-DF2": {"outcomes": {"50 °C": "no growth of Mo, with solid C favoured; the co-reactant by itself, from the clean face, goes on depositing its own metal", "75 °C": "no growth of Mo, with solid C favoured", "100 °C": "the cycles deposit an excess of the co-reactant's metal, with solid C favoured", "125 to 400 °C": "no growth of Mo, with solid C favoured", "425 to 550 °C": "the equations couldn't be integrated", "575 to 650 °C": "no growth of Mo, with solid C favoured"}, "°C": [100, 150, 200, 250, 300, 350, 400], "Mo in a cycle": [0.0073, 0, 0, 0, 0, 0, 0], "Zn in a cycle": [0, 0, 0, 0, 0, 0], "Mo from the precursor alone, with no sink for its carbon": [0, 0, 0, 0, 0, 0, 0], "still_changing_in_the_last_cycle": "75 °C", "where_the_layer_swings_from_cycle_to_cycle_so_that_the_last_ones'_mean_is_given": "100, 275 to 300 and 350 °C", "C left in broken ligands by its first dose": [5.0, 6.1, 9.4, 9.3, 9.2, 9.0, 9.0]}, "r²SCAN+rVV10": {"°C": [100, 150, 200, 250, 300, 350, 400], "Mo in a cycle": [0, 0, 0, 0, 0, 0, 0], "Zn in a cycle": [0.5, 0, 0, 0, 0], "Mo from the precursor alone, with no sink for its carbon": [0, 0, 0, 0, 0, 0, 0], "Mo from the precursor alone, if its residues can form solids, and its carbon graphite, with no barrier": [0, 0.014, 0.014, 0, 0, 0, 0], "still_changing_in_the_last_cycle": "125 to 200 °C", "where_the_layer_swings_from_cycle_to_cycle_so_that_the_last_ones'_mean_is_given": "325 to 350 and 475 °C", "C left in broken ligands by its first dose": [5.1, 5.8, 9.4, 9.3, 9.3, 9.1, 9.0]}, "optB88-vdW": {"outcomes": {"50 °C": "the cycles deposit an excess of the co-reactant's metal, with solid C favoured; the co-reactant by itself, from the clean face, goes on depositing its own metal", "75 °C": "the cycles deposit an excess of the co-reactant's metal, with solid C favoured", "100 to 275 °C": "no growth of Mo, with solid C favoured", "300 to 550 °C": "the equations couldn't be integrated", "575 to 650 °C": "no growth of Mo, with solid C favoured"}, "°C": [100, 150, 200, 250], "Mo in a cycle": [0, 0, 0, 0], "Mo from the precursor alone, with no sink for its carbon": [0, 0, 0, 0], "Mo from the precursor alone, if its residues can form solids, and its carbon graphite, with no barrier": [0, 0.0066, 0], "still_changing_in_the_last_cycle": "75 °C", "where_the_layer_swings_from_cycle_to_cycle_so_that_the_last_ones'_mean_is_given": "250 to 275 °C", "C left in broken ligands by its first dose": [5.7, 9.7, 9.6, 9.3]}, "RPBE": {"outcomes": {"50 to 650 °C": "no growth of Mo, with solid C favoured"}, "°C": [100, 150, 200, 250, 300, 350, 400], "Mo in a cycle": [0, 0, 0, 0, 0, 0, 0], "Mo from the precursor alone, with no sink for its carbon": [0, 0, 0, 0, 0, 0, 0], "Mo from the precursor alone, if its residues can form solids, and its carbon graphite, with no barrier": [0, 0, 0, 0, 0, 0, 0], "C left in broken ligands by its first dose": [5.4, 7.1, 5.6, 4.7, 4.5, 4.4], "at_400_°C_where_the_cycles_give_no_growth": {"left_on_each_nm2": {"C2*": 6.6, "C*": 0.74, "O*": 0.057}}}, "rev-vdW-DF2, if every adsorbate crowds every other": {"50 °C": "no growth of Mo, with solid C favoured", "75 °C": "no growth of Mo, with solid MoC favoured", "100 to 650 °C": "no growth of Mo, with solid C favoured"}}, "one_simulated_cycle": {"about": "Cycle 100 of rev-vdW-DF2's simulation at 400 °C, on each nm². Only the largest amounts are given.", "doses": [{"dose": "MoO2(acac)2", "gases_given_off_less_taken_up": {}, "left_after_its_purge": {"C2*": 6.7, "Zn(C2H5)*": 1.1, "C*": 0.85}}, {"dose": "Zn(C2H5)2", "gases_given_off_less_taken_up": {"Zn(g)": 0.031, "C2H6(g)": 0.027, "C2H4(g)": 0.027, "Zn(C2H5)2(g)": -0.024}, "left_after_its_purge": {"C2*": 6.7, "Zn(C2H5)*": 1.1, "C*": 0.85}}]}, "simulated_window_up_to_400_°C": {"rev-vdW-DF2": "none", "r²SCAN+rVV10": "none", "optB88-vdW": "none", "RPBE": "none", "agreement": "No functional has one.", "rev-vdW-DF2, if every adsorbate crowds every other": "none"}}